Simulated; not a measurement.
{"formula": "CaAsF5", "space_group": "P2_1/c", "property": "electric field gradients and quadrupole couplings", "method": {"name": "r²SCAN", "program": "dft", "known_error": "In our tests on 74 crystals, 83 quadrupole couplings of various elements lay typically 10% from the measured ones, and within 25% four times in five, though small ones can be far off."}, "notes": ["The gradients are for atoms at rest. Vzz is the tensor's principal value of largest size. A coupling is the size of eQVzz/h, for the isotope's tabulated quadrupole moment Q (Stone, IAEA, INDC(NDS)-0833, 2021). A site's number counts its element's sites in the structure's order.", "The remaining notes are on the crystal's structure and ground state.", "The gap of a halide in r²SCAN is typically 25 to 35% too narrow, by our tests."], "caution": "Some of these results are doubtful; see the notes after them.", "structure": {"cell": {"a": 4.338, "b": 11.532, "c": 8.265, "beta": 104.35}, "sites": [["Ca", "4e", 0.0941, 0.2604, 0.4483], ["As", "4e", 0.428, 0.0032, 0.7694], ["F", "4e", 0.1641, 0.1904, 0.2106], ["F", "4e", 0.2056, 0.5894, 0.1054], ["F", "4e", 0.4096, 0.6557, 0.56], ["F", "4e", 0.06, 0.0574, 0.8003], ["F", "4e", 0.4321, 0.1073, 0.6138]], "relaxed_in": "r²SCAN", "starting_structure": "a calculated one from the Alexandria database"}, "values": {"sites": {"Ca": {"Vzz_1e21_V_per_m2": -5.22, "asymmetry": 0.4, "isotope": "43Ca", "quadrupole_coupling_size_MHz": 5.15, "highest_NQR_line_MHz": 1.09}, "As": {"Vzz_1e21_V_per_m2": -24.2, "asymmetry": 0.12, "Vzz_axis": "at 47° to its shortest bond (to F)", "isotope": "75As", "quadrupole_coupling_size_MHz": 182, "highest_NQR_line_MHz": 91.0}, "F1": {"Vzz_1e21_V_per_m2": -2.63, "asymmetry": 0.25}, "F2": {"Vzz_1e21_V_per_m2": 14.7, "asymmetry": 0.06}, "F3": {"Vzz_1e21_V_per_m2": 4.26, "asymmetry": 0.85}, "F4": {"Vzz_1e21_V_per_m2": 14.9, "asymmetry": 0.04}, "F5": {"Vzz_1e21_V_per_m2": 16.9, "asymmetry": 0.14}}}, "ground_state": {"method": "r²SCAN", "program": "dft", "energy_above_hull_meV_per_atom": 95, "magnetic_order": "none"}, "notes_on_the_results": {"notes": ["Among the atoms of As, Vzz lies along 2 different directions.", "By Löwdin's projections, As's p orbital along the axis of Vzz holds 0.74 electrons, and the two across it 0.47 each on average. These counts move charge from anions to cations, so they compare only between sites with like neighbours, and to about 0.03 electron. In our tests such counts followed large changes of a gradient, but not always those of about 10%.", "Where the asymmetry is near 1, Vzz's sign and axis say little.", "The remaining notes are on the crystal's structure and ground state.", "The crystal's relaxation moved far from the starting structure.", "Another structure of this formula, one built by analogy with a form of CaSbF₅, in space group P2_1/c too but with its atoms arranged differently, lies 24 meV per atom below the crystal."]}, "run_times": {"this_property": ["r²SCAN single point with electric field gradients (28 atoms, 108 k-points): 16 s on 16 vCPUs (Intel Xeon).", "r²SCAN single point (28 atoms, 108 k-points): 35 s on 16 vCPUs (Intel Xeon).", "Together these used 14 vCPU-minutes."]}}